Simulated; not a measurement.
{"material": "amorphous Si₀.₉Be₀.₁O₁.₉ on Si", "family": "amorphous insulators on silicon, germanium and other cubic channels", "design": {"channel": "Si", "host": "Si", "guest": "Be", "share": 0.1, "nitrogen": 0}, "what": "one periodic stack of amorphous Si₀.₉Be₀.₁O₁.₉ and Si(001), with two interfaces", "formula": "Be4O100Si128", "method": "A stack is periodic, with two abrupt interfaces on Si(001), and has no native oxide, interlayer, hydrogen or fixed charge. The insulator has just enough extra anions to take the electrons of the faces' cut bonds. The insulator was melted and quenched between the faces by the learned potential PET-MAD, with every mass set to 25 u, under restraints that keep the channel whole, its back bonds free of anions, the anions apart and the film unpolarised. Then r²SCAN relaxed it for up to about eight steps at one k-point, with the channel's inner planes held, and lined up the two sides by the potentials at their atoms. The insulator's edges are medians over 6 cells of the glass alone, which PET-MAD quenched and r²SCAN relaxed. They are from PBE0 with 1/ε∞ of exact exchange, in one snapshot of PET-MAD's zero-point and 300 K vibrations. The channel's edges are HSE06's at r²SCAN's lattice, with the valence edge raised as spin–orbit coupling raises r²SCAN's. The code is our DFT code, but for the channel's lattice and spin–orbit shift and the glass's ε∞, which are VASP's.", "check_against_measurements": {"summary": "This method failed its check, against internal photoemission from one group on 12 channels and photoemission from seven groups on silicon. Between channels, a change in the insulator's conduction edge over the channel's valence edge was 0.68 eV off (root mean square), where 0.5 was allowed and predicting no change gives 0.70. A change of insulator was 0.69 eV off for electrons, against 0.64, and 0.87 for holes, against 0.92. Without silica, both were about twice as far off as predicting no change. Against internal photoemission, the conduction edges of insulators other than silica lay 0.5 eV too low on silicon, on average, and 0.5 eV too high on germanium. Barriers for holes were 0.7 eV too high on average, and Al₂O₃'s and HfO₂'s on silicon 0.9 to 2.3 eV too high. Nine of the alloy channels weren't compared, SiGe among them. The channel's gap, which the barrier for electrons subtracts, is unchecked, as are the density, the permittivity and the bonds.", "properties": {}}, "caveats": ["The potential feels no long-range field, and it sets where the ions near the interface end up, and so the interface's dipole. Melting eight pairs again in r²SCAN moved their mean barriers by up to 0.7 eV, and the standard errors leave that out.", "A stack has a gap if r²SCAN gives it over 0.3 eV at its one k-point. The others are averaged in, and the mean is unsound if they are the majority.", "By our own rule, a cell is partly crystallised if its cations' strongest Bragg peak is over half a perfect crystal's. Glassy ones have 0.15 to 0.4 of it, and some lie between.", "The hybrid's gaps of these glasses can miss those of real films by about 2 eV either way. Silica's is 9.9 eV against a measured 8.9 (Afanas'ev and Stesmans, 2000)."], "against_photoemission": "This very pair wasn't compared. In the check's SiO₂ on Si, the insulator's conduction edge over the channel's valence edge is 0.11 eV below the median of 3 series of measurements (whose values span 0.2 eV), and the barrier for holes is 1.13 eV above the median of 5 series of measurements (whose values span 0.5 eV). This design may miss by another amount.", "this_stack": {"electron_barrier_ev": 1.788, "hole_barrier_ev": 6.61, "r2scan_gap_at_one_k_point_ev": 0.863}, "mean_of_all_stacks": {"electron_barrier_ev": 3.124, "hole_barrier_ev": 5.275, "percent_with_a_gap": 60.0}, "partly_crystallised": false, "strongest_bragg_peak_of_the_cations": 0.332, "mean_atom_of_the_channel_faces": {"bonds_to_insulator_anions": 2.125, "bonds_to_insulator_cations": 0.062, "bonds_along_the_face": 0.0, "share_with_under_four_bonds": 0.0}, "largest_force_left_ev_angstrom": 0.066, "quench_ps": 13.8, "structure_from_learned_potential": {"lattice_angstrom": [[10.88, 0.0, 0.0], [0.0, 10.88, 0.0], [0.0, 0.0, 32.502]], "sites_fractional": [["Si", 0.0413, 0.0301, 0.4171], ["Si", 0.254, 0.2419, 0.4268], ["Si", 0.0313, 0.5075, 0.419], ["Si", 0.2405, 0.7158, 0.4158], ["Si", 0.5499, 0.0184, 0.4257], ["Si", 0.7369, 0.2324, 0.4098], ["Si", 0.4777, 0.4393, 0.4185], ["Si", 0.7803, 0.7602, 0.4237], ["Si", 0.1378, 0.3663, 0.378], ["Si", 0.3835, 0.1153, 0.3841], ["Si", 0.133, 0.8701, 0.378], ["Si", 0.3912, 0.6122, 0.3792], ["Si", 0.6187, 0.3628, 0.3699], ["Si", 0.8868, 0.1216, 0.3754], ["Si", 0.6461, 0.8776, 0.38], ["Si", 0.8767, 0.6137, 0.3805], ["Si", 0.0047, 0.2547, 0.3348], ["Si", 0.2566, 0.9991, 0.3372], ["Si", 0.9979, 0.7475, 0.337], ["Si", 0.2544, 0.5001, 0.3357], ["Si", 0.4899, 0.2373, 0.3337], ["Si", 0.7549, 0.0022, 0.3344], ["Si", 0.5081, 0.7519, 0.3382], ["Si", 0.749, 0.4999, 0.3352], ["Si", 0.125, 0.125, 0.2929], ["Si", 0.375, 0.375, 0.2929], ["Si", 0.125, 0.625, 0.2929], ["Si", 0.375, 0.875, 0.2929], ["Si", 0.625, 0.125, 0.2929], ["Si", 0.875, 0.375, 0.2929], ["Si", 0.625, 0.625, 0.2929], ["Si", 0.875, 0.875, 0.2929], ["Si", 0.0, 0.0, 0.2511], ["Si", 0.25, 0.25, 0.2511], ["Si", 0.0, 0.5, 0.2511], ["Si", 0.25, 0.75, 0.2511], ["Si", 0.5, 0.0, 0.2511], ["Si", 0.75, 0.25, 0.2511], ["Si", 0.5, 0.5, 0.2511], ["Si", 0.75, 0.75, 0.2511], ["Si", 0.125, 0.375, 0.2092], ["Si", 0.375, 0.125, 0.2092], ["Si", 0.125, 0.875, 0.2092], ["Si", 0.375, 0.625, 0.2092], ["Si", 0.625, 0.375, 0.2092], ["Si", 0.875, 0.125, 0.2092], ["Si", 0.625, 0.875, 0.2092], ["Si", 0.875, 0.625, 0.2092], ["Si", 0.0, 0.25, 0.1674], ["Si", 0.25, 0.0, 0.1674], ["Si", 0.0, 0.75, 0.1674], ["Si", 0.25, 0.5, 0.1674], ["Si", 0.5, 0.25, 0.1674], ["Si", 0.75, 0.0, 0.1674], ["Si", 0.5, 0.75, 0.1674], ["Si", 0.75, 0.5, 0.1674], ["Si", 0.125, 0.125, 0.1255], ["Si", 0.375, 0.375, 0.1255], ["Si", 0.125, 0.625, 0.1255], ["Si", 0.375, 0.875, 0.1255], ["Si", 0.625, 0.125, 0.1255], ["Si", 0.875, 0.375, 0.1255], ["Si", 0.625, 0.625, 0.1255], ["Si", 0.875, 0.875, 0.1255], ["Si", 0.994, 0.007, 0.0852], ["Si", 0.2459, 0.2486, 0.0833], ["Si", 0.9968, 0.5041, 0.0823], ["Si", 0.257, 0.7424, 0.0846], ["Si", 0.4966, 0.0028, 0.0843], ["Si", 0.7476, 0.2533, 0.0856], ["Si", 0.4991, 0.5047, 0.0836], ["Si", 0.751, 0.75, 0.0802], ["Si", 0.1181, 0.3725, 0.0421], ["Si", 0.3815, 0.135, 0.0413], ["Si", 0.1291, 0.8788, 0.051], ["Si", 0.3772, 0.6217, 0.038], ["Si", 0.6269, 0.38, 0.0445], ["Si", 0.867, 0.1301, 0.0432], ["Si", 0.6193, 0.8825, 0.0415], ["Si", 0.8807, 0.6272, 0.0354], ["Si", 0.9705, 0.2702, 0.0009], ["Si", 0.266, 0.9856, 0.0092], ["Si", 0.018, 0.7718, 0.0022], ["Si", 0.2708, 0.4618, 0.0019], ["Si", 0.5068, 0.2659, 0.9984], ["Si", 0.7101, 0.0434, 0.0028], ["Si", 0.4878, 0.7712, 0.9977], ["Si", 0.7633, 0.4753, 0.9981], ["O", 0.6001, 0.14, 0.9971], ["O", 0.3016, 0.3531, 0.8955], ["Si", 0.3063, 0.4896, 0.9161], ["O", 0.178, 0.5875, 0.7138], ["O", 0.5531, 0.5043, 0.7241], ["O", 0.8154, 0.2155, 0.7416], ["Be", 0.1533, 0.8617, 0.64], ["O", 0.0694, 0.6649, 0.7833], ["O", 0.804, 0.2942, 0.5931], ["Be", 0.6437, 0.8079, 0.9214], ["O", 0.9676, 0.9997, 0.9142], ["O", 0.7147, 0.4981, 0.5742], ["Si", 0.4514, 0.2159, 0.5664], ["O", 0.428, 0.158, 0.7678], ["O", 0.5483, 0.3099, 0.9506], ["O", 0.8011, 0.8688, 0.603], ["O", 0.2373, 0.8052, 0.6817], ["Si", 0.4156, 0.7543, 0.7907], ["O", 0.7461, 0.746, 0.7525], ["O", 0.1078, 0.3496, 0.5311], ["O", 0.5568, 0.4292, 0.4617], ["Si", 0.0549, 0.3921, 0.8087], ["O", 0.1953, 0.9885, 0.9631], ["O", 0.5377, 0.6546, 0.5175], ["O", 0.5693, 0.8683, 0.8865], ["Si", 0.6778, 0.6553, 0.5003], ["O", 0.0133, 0.0018, 0.4657], ["Si", 0.0382, 0.9706, 0.7392], ["O", 0.9169, 0.9046, 0.5312], ["Si", 0.4579, 0.7391, 0.5486], ["O", 0.9512, 0.277, 0.81], ["O", 0.7628, 0.0219, 0.9563], ["O", 0.3353, 0.1599, 0.845], ["O", 0.578, 0.4499, 0.8835], ["O", 0.6982, 0.3464, 0.6822], ["Si", 0.8537, 0.1788, 0.6162], ["Si", 0.9997, 0.6487, 0.8267], ["O", 0.3571, 0.3619, 0.4301], ["Si", 0.8852, 0.7748, 0.6303], ["Si", 0.3776, 0.2655, 0.7371], ["O", 0.1695, 0.5716, 0.5119], ["O", 0.8047, 0.7591, 0.6729], ["Si", 0.2375, 0.2524, 0.8657], ["O", 0.8936, 0.8045, 0.4543], ["O", 0.9267, 0.8704, 0.9809], ["O", 0.8934, 0.0743, 0.5861], ["O", 0.3905, 0.8375, 0.7502], ["O", 0.5282, 0.4852, 0.6459], ["Si", 0.0133, 0.1418, 0.9151], ["Si", 0.689, 0.3538, 0.5679], ["Si", 0.6925, 0.3949, 0.4781], ["O", 0.1914, 0.1686, 0.6421], ["O", 0.4379, 0.5251, 0.9368], ["O", 0.5498, 0.2545, 0.8331], ["O", 0.3074, 0.6, 0.6454], ["O", 0.2949, 0.7411, 0.4626], ["O", 0.5636, 0.7761, 0.8089], ["Si", 0.5947, 0.9028, 0.8409], ["Si", 0.5661, 0.402, 0.6873], ["O", 0.1301, 0.746, 0.9672], ["O", 0.5876, 0.4756, 0.8032], ["O", 0.541, 0.9654, 0.4734], ["Si", 0.5617, 0.9927, 0.522], ["O", 0.0225, 0.8153, 0.64], ["O", 0.7604, 0.3655, 0.8477], ["Si", 0.4389, 0.5864, 0.6286], ["Si", 0.2353, 0.7265, 0.8664], ["O", 0.7691, 0.701, 0.5372], ["O", 0.2724, 0.589, 0.8806], ["O", 0.9397, 0.8646, 0.7297], ["O", 0.3513, 0.8573, 0.9846], ["Si", 0.2209, 0.2532, 0.5263], ["O", 0.4072, 0.6138, 0.7782], ["O", 0.1402, 0.1374, 0.4185], ["O", 0.4869, 0.6759, 0.5944], ["O", 0.3816, 0.3855, 0.7671], ["O", 0.5622, 0.2987, 0.5864], ["O", 0.7381, 0.8966, 0.8241], ["O", 0.2641, 0.821, 0.9041], ["Si", 0.2803, 0.891, 0.7208], ["Si", 0.861, 0.9209, 0.9392], ["O", 0.5192, 0.016, 0.8232], ["O", 0.0014, 0.4609, 0.4661], ["O", 0.3099, 0.0223, 0.6994], ["Si", 0.8229, 0.9562, 0.5638], ["O", 0.7941, 0.1349, 0.8208], ["O", 0.0255, 0.1996, 0.9605], ["O", 0.0588, 0.4356, 0.7618], ["Si", 0.2282, 0.8462, 0.9506], ["O", 0.3206, 0.776, 0.8284], ["O", 0.9453, 0.5216, 0.5425], ["O", 0.8621, 0.1745, 0.6635], ["O", 0.3742, 0.3555, 0.9976], ["O", 0.215, 0.4949, 0.9557], ["Si", 0.2166, 0.7099, 0.5039], ["O", 0.3494, 0.3078, 0.5468], ["O", 0.0716, 0.0623, 0.7016], ["O", 0.5668, 0.7548, 0.9573], ["O", 0.1667, 0.9088, 0.7533], ["O", 0.6913, 0.3154, 0.5203], ["Si", 0.244, 0.0895, 0.6018], ["O", 0.7467, 0.5279, 0.4893], ["Si", 0.484, 0.4927, 0.7678], ["O", 0.1869, 0.1388, 0.5579], ["O", 0.4651, 0.2951, 0.6978], ["O", 0.2399, 0.2369, 0.7207], ["Si", 0.8316, 0.5897, 0.5645], ["O", 0.9327, 0.6157, 0.7222], ["Si", 0.9793, 0.8744, 0.4878], ["O", 0.8819, 0.6433, 0.6071], ["Si", 0.2032, 0.1258, 0.6893], ["O", 0.907, 0.2228, 0.8913], ["Si", 0.5655, 0.4472, 0.933], ["O", 0.2175, 0.9492, 0.6116], ["O", 0.3123, 0.7335, 0.5416], ["Si", 0.8592, 0.7446, 0.7181], ["O", 0.7864, 0.8153, 0.917], ["O", 0.5024, 0.8796, 0.5481], ["Be", 0.2344, 0.6607, 0.6806], ["Si", 0.7453, 0.7666, 0.8009], ["O", 0.3902, 0.1289, 0.6012], ["O", 0.8529, 0.6879, 0.8232], ["Si", 0.6142, 0.3849, 0.8415], ["O", 0.9808, 0.0539, 0.7761], ["Si", 0.457, 0.1494, 0.8166], ["O", 0.87, 0.3738, 0.9857], ["O", 0.0031, 0.5016, 0.838], ["O", 0.1393, 0.1667, 0.8899], ["O", 0.1732, 0.3293, 0.8284], ["O", 0.0972, 0.7965, 0.5023], ["O", 0.6455, 0.133, 0.4326], ["Be", 0.7889, 0.2507, 0.6968], ["O", 0.6732, 0.7307, 0.4581], ["O", 0.1264, 0.6224, 0.4258], ["Si", 0.8795, 0.1596, 0.7798], ["O", 0.5008, 0.1243, 0.531], ["O", 0.7827, 0.3236, 0.4471], ["O", 0.7014, 0.0024, 0.5402], ["O", 0.6827, 0.5098, 0.9565], ["Si", 0.0638, 0.5759, 0.7426], ["Si", 0.8454, 0.2481, 0.8484], ["O", 0.2438, 0.2239, 0.4786], ["O", 0.0862, 0.7262, 0.8583], ["Si", 0.055, 0.4766, 0.5123]]}, "structure_after_r2scan": {"lattice_angstrom": [[10.88, 0.0, 0.0], [0.0, 10.88, 0.0], [0.0, 0.0, 32.502]], "sites_fractional": [["Si", 0.0383, 0.031, 0.4147], ["Si", 0.2509, 0.2444, 0.4237], ["Si", 0.0268, 0.5115, 0.4168], ["Si", 0.2398, 0.715, 0.4139], ["Si", 0.5438, 0.0214, 0.4225], ["Si", 0.7331, 0.2326, 0.409], ["Si", 0.474, 0.4414, 0.4155], ["Si", 0.7767, 0.7615, 0.4212], ["Si", 0.1336, 0.369, 0.3774], ["Si", 0.381, 0.1157, 0.3832], ["Si", 0.1313, 0.8697, 0.3774], ["Si", 0.3902, 0.6129, 0.3777], ["Si", 0.6167, 0.3619, 0.3688], ["Si", 0.8841, 0.1238, 0.375], ["Si", 0.6437, 0.8801, 0.3789], ["Si", 0.8716, 0.6137, 0.3794], ["Si", 0.0038, 0.2547, 0.3342], ["Si", 0.2549, 0.999, 0.3365], ["Si", 0.9968, 0.7471, 0.3364], ["Si", 0.2526, 0.4994, 0.3349], ["Si", 0.4885, 0.2355, 0.3329], ["Si", 0.7547, 0.0035, 0.3337], ["Si", 0.5077, 0.7519, 0.3372], ["Si", 0.747, 0.4983, 0.3343], ["Si", 0.125, 0.125, 0.2929], ["Si", 0.375, 0.375, 0.2929], ["Si", 0.125, 0.625, 0.2929], ["Si", 0.375, 0.875, 0.2929], ["Si", 0.625, 0.125, 0.2929], ["Si", 0.875, 0.375, 0.2929], ["Si", 0.625, 0.625, 0.2929], ["Si", 0.875, 0.875, 0.2929], ["Si", 0.0, 0.0, 0.2511], ["Si", 0.25, 0.25, 0.2511], ["Si", 0.0, 0.5, 0.2511], ["Si", 0.25, 0.75, 0.2511], ["Si", 0.5, 0.0, 0.2511], ["Si", 0.75, 0.25, 0.2511], ["Si", 0.5, 0.5, 0.2511], ["Si", 0.75, 0.75, 0.2511], ["Si", 0.125, 0.375, 0.2092], ["Si", 0.375, 0.125, 0.2092], ["Si", 0.125, 0.875, 0.2092], ["Si", 0.375, 0.625, 0.2092], ["Si", 0.625, 0.375, 0.2092], ["Si", 0.875, 0.125, 0.2092], ["Si", 0.625, 0.875, 0.2092], ["Si", 0.875, 0.625, 0.2092], ["Si", 0.0, 0.25, 0.1674], ["Si", 0.25, 0.0, 0.1674], ["Si", 0.0, 0.75, 0.1674], ["Si", 0.25, 0.5, 0.1674], ["Si", 0.5, 0.25, 0.1674], ["Si", 0.75, 0.0, 0.1674], ["Si", 0.5, 0.75, 0.1674], ["Si", 0.75, 0.5, 0.1674], ["Si", 0.125, 0.125, 0.1255], ["Si", 0.375, 0.375, 0.1255], ["Si", 0.125, 0.625, 0.1255], ["Si", 0.375, 0.875, 0.1255], ["Si", 0.625, 0.125, 0.1255], ["Si", 0.875, 0.375, 0.1255], ["Si", 0.625, 0.625, 0.1255], ["Si", 0.875, 0.875, 0.1255], ["Si", 0.9926, 0.0079, 0.0848], ["Si", 0.2429, 0.2505, 0.0832], ["Si", 0.9949, 0.5058, 0.0821], ["Si", 0.2547, 0.7454, 0.0839], ["Si", 0.4954, 0.0034, 0.0841], ["Si", 0.7468, 0.254, 0.0854], ["Si", 0.4972, 0.5067, 0.0835], ["Si", 0.7501, 0.7523, 0.08], ["Si", 0.1138, 0.3735, 0.0413], ["Si", 0.3791, 0.1373, 0.0414], ["Si", 0.1257, 0.8805, 0.049], ["Si", 0.3756, 0.6246, 0.037], ["Si", 0.6235, 0.3805, 0.0447], ["Si", 0.8649, 0.1306, 0.0419], ["Si", 0.6183, 0.8842, 0.0405], ["Si", 0.8797, 0.6309, 0.0345], ["Si", 0.9633, 0.2748, 0.9999], ["Si", 0.2618, 0.9904, 0.0081], ["Si", 0.0163, 0.7756, 0.9992], ["Si", 0.2671, 0.4645, 0.0021], ["Si", 0.5017, 0.268, 0.9987], ["Si", 0.7049, 0.0474, 0.0021], ["Si", 0.4855, 0.7754, 0.9964], ["Si", 0.7591, 0.4788, 0.9995], ["O", 0.5946, 0.1416, 0.9941], ["O", 0.2904, 0.3631, 0.8935], ["Si", 0.298, 0.4971, 0.9162], ["O", 0.1552, 0.6018, 0.7086], ["O", 0.575, 0.4958, 0.726], ["O", 0.8225, 0.2182, 0.7362], ["Be", 0.1453, 0.8738, 0.6396], ["O", 0.057, 0.6792, 0.7798], ["O", 0.7919, 0.3001, 0.5912], ["Be", 0.6345, 0.8218, 0.9195], ["O", 0.9539, 0.0128, 0.91], ["O", 0.7089, 0.5068, 0.5732], ["Si", 0.4439, 0.2232, 0.5646], ["O", 0.4164, 0.1791, 0.7661], ["O", 0.542, 0.314, 0.9502], ["O", 0.7958, 0.8823, 0.5997], ["O", 0.2318, 0.8208, 0.6816], ["Si", 0.4132, 0.7692, 0.7874], ["O", 0.7359, 0.7712, 0.7503], ["O", 0.0995, 0.3542, 0.529], ["O", 0.5534, 0.4399, 0.459], ["Si", 0.0444, 0.4075, 0.8058], ["O", 0.1947, 0.9956, 0.9609], ["O", 0.5323, 0.6583, 0.5155], ["O", 0.5587, 0.8868, 0.8849], ["Si", 0.6721, 0.6601, 0.4978], ["O", 0.0035, 0.0047, 0.4633], ["Si", 0.031, 0.9835, 0.7383], ["O", 0.9172, 0.8992, 0.5289], ["Si", 0.4533, 0.7428, 0.5466], ["O", 0.9448, 0.2885, 0.8073], ["O", 0.7563, 0.0249, 0.9552], ["O", 0.3212, 0.1752, 0.842], ["O", 0.5851, 0.4532, 0.8855], ["O", 0.6973, 0.3373, 0.6776], ["Si", 0.8458, 0.1805, 0.6102], ["Si", 0.9904, 0.6648, 0.8239], ["O", 0.3551, 0.3636, 0.4286], ["Si", 0.8774, 0.7881, 0.6277], ["Si", 0.3695, 0.2851, 0.7344], ["O", 0.1635, 0.5752, 0.5105], ["O", 0.7948, 0.7767, 0.6702], ["Si", 0.2233, 0.2675, 0.8631], ["O", 0.8913, 0.8008, 0.4522], ["O", 0.9252, 0.8697, 0.9753], ["O", 0.8826, 0.0848, 0.5767], ["O", 0.3855, 0.8651, 0.7502], ["O", 0.539, 0.4975, 0.647], ["Si", 0.9966, 0.1553, 0.9121], ["Si", 0.6787, 0.3638, 0.5662], ["Si", 0.6867, 0.4012, 0.4759], ["O", 0.18, 0.182, 0.6401], ["O", 0.4324, 0.531, 0.9342], ["O", 0.5384, 0.272, 0.8306], ["O", 0.3256, 0.616, 0.6524], ["O", 0.2967, 0.7366, 0.4608], ["O", 0.5577, 0.7936, 0.8072], ["Si", 0.5853, 0.9228, 0.8398], ["Si", 0.5723, 0.4036, 0.6862], ["O", 0.1277, 0.7516, 0.9633], ["O", 0.5627, 0.5009, 0.8067], ["O", 0.5229, 0.9708, 0.4706], ["Si", 0.5531, 0.9952, 0.5185], ["O", 0.015, 0.826, 0.6384], ["O", 0.7513, 0.383, 0.8385], ["Si", 0.448, 0.5973, 0.63], ["Si", 0.23, 0.7335, 0.865], ["O", 0.7613, 0.7079, 0.5352], ["O", 0.2618, 0.5963, 0.8802], ["O", 0.9348, 0.878, 0.7266], ["O", 0.349, 0.8607, 0.9826], ["Si", 0.2131, 0.2587, 0.5234], ["O", 0.4181, 0.6405, 0.7643], ["O", 0.1379, 0.1369, 0.4166], ["O", 0.4841, 0.6803, 0.5927], ["O", 0.3732, 0.41, 0.7619], ["O", 0.551, 0.3108, 0.5848], ["O", 0.728, 0.918, 0.8222], ["O", 0.2603, 0.8318, 0.901], ["Si", 0.2741, 0.9096, 0.72], ["Si", 0.8533, 0.9275, 0.9362], ["O", 0.5072, 0.0329, 0.8206], ["O", 0.995, 0.4664, 0.4643], ["O", 0.3008, 0.0403, 0.6978], ["Si", 0.8178, 0.9587, 0.5577], ["O", 0.782, 0.1518, 0.8164], ["O", 0.0148, 0.2106, 0.9572], ["O", 0.0446, 0.4495, 0.7586], ["Si", 0.227, 0.8534, 0.9486], ["O", 0.3164, 0.771, 0.8251], ["O", 0.9397, 0.5288, 0.5414], ["O", 0.8547, 0.1646, 0.6572], ["O", 0.3679, 0.3575, 0.9949], ["O", 0.2089, 0.5003, 0.9557], ["Si", 0.2148, 0.7113, 0.5015], ["O", 0.3424, 0.3121, 0.5435], ["O", 0.0641, 0.0794, 0.7017], ["O", 0.558, 0.7633, 0.9541], ["O", 0.1598, 0.9231, 0.7521], ["O", 0.6795, 0.3248, 0.5188], ["Si", 0.2354, 0.1013, 0.6004], ["O", 0.7431, 0.5332, 0.4878], ["Si", 0.4836, 0.5088, 0.7648], ["O", 0.1803, 0.1452, 0.5559], ["O", 0.4606, 0.3066, 0.6953], ["O", 0.2325, 0.2571, 0.7172], ["Si", 0.8252, 0.5982, 0.5625], ["O", 0.9132, 0.629, 0.7202], ["Si", 0.9775, 0.8746, 0.4845], ["O", 0.8736, 0.6558, 0.6051], ["Si", 0.1936, 0.1427, 0.6875], ["O", 0.8878, 0.2371, 0.8883], ["Si", 0.5605, 0.4522, 0.9347], ["O", 0.2092, 0.9617, 0.6116], ["O", 0.3076, 0.7355, 0.5402], ["Si", 0.8477, 0.762, 0.7157], ["O", 0.7761, 0.8268, 0.9121], ["O", 0.4957, 0.8839, 0.5462], ["Be", 0.2325, 0.6761, 0.6811], ["Si", 0.7356, 0.7883, 0.799], ["O", 0.3809, 0.141, 0.6004], ["O", 0.8447, 0.7087, 0.8199], ["Si", 0.6037, 0.4012, 0.841], ["O", 0.9734, 0.061, 0.7763], ["Si", 0.4448, 0.1667, 0.815], ["O", 0.862, 0.3769, 0.9839], ["O", 0.9896, 0.517, 0.8343], ["O", 0.1185, 0.184, 0.8844], ["O", 0.1654, 0.3489, 0.825], ["O", 0.099, 0.8019, 0.4982], ["O", 0.6409, 0.1341, 0.4318], ["Be", 0.7908, 0.244, 0.6913], ["O", 0.6677, 0.7357, 0.4558], ["O", 0.1246, 0.6236, 0.4245], ["Si", 0.8752, 0.1702, 0.7774], ["O", 0.4994, 0.1272, 0.5317], ["O", 0.777, 0.3254, 0.4464], ["O", 0.6974, 0.9963, 0.5322], ["O", 0.6743, 0.5171, 0.9588], ["Si", 0.0461, 0.5898, 0.7395], ["Si", 0.8328, 0.2641, 0.8446], ["O", 0.2361, 0.2282, 0.4761], ["O", 0.0818, 0.7384, 0.8546], ["Si", 0.0478, 0.482, 0.5103]]}, "definitions": "The barrier for holes is the channel's valence edge less the insulator's, and that for electrons is the insulator's conduction edge less the channel's. By our own rule, the glass's valence edge passes over one filled level for every 20 anions, which in oxides usually puts it 0.2 to 0.7 eV under the highest, and with nitrogen can put it further. Its conduction edge passes over up to as many empty levels that are spread over fewer than ten atoms.", "run_times": ["r²SCAN and HSE06 on the channel's crystal in our DFT code (8 atoms): 26 s on 16 vCPUs (Intel Xeon).", "melt, quench and vibrations of the glass with PET-MAD, 6 runs (116 atoms): 2,391 to 2,605 s each on 4 vCPUs (AMD EPYC).", "r²SCAN relaxation of the glass in our DFT code, 6 runs (116 atoms): 122 to 390 s each on 16 vCPUs (AMD EPYC, Intel Xeon).", "levels of the glass in our DFT code, once with HSE06 and twice with dielectric-dependent PBE0, 6 runs (116 atoms): 245 to 318 s each on 16 vCPUs (AMD EPYC, Intel Xeon).", "melt and quench of the insulator on the channel with PET-MAD, 10 runs (232 atoms): 1,184 to 1,641 s each on 16 vCPUs (AMD EPYC).", "r²SCAN relaxation of the stack in our DFT code, 10 runs (232 atoms): 97 to 376 s each on 16 vCPUs (AMD EPYC, Intel Xeon)."]}